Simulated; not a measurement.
{"formula": "Mg2Cd3TeS4", "space_group": "I-4m2", "property": "band gap", "method": {"name": "HSE06, without phonons or spin–orbit coupling, but for the values that name the coupling", "program": "dft", "known_error": "In our tests on 150 semiconductors to which it gave 1 to 4 eV, HSE06 missed the measured gap by 0.3 eV on average, and was up to about 1 eV too narrow in ionic ones."}, "notes": ["The change that spin–orbit coupling makes to the gap is from HSE06 made self-consistent with it.", "In our tests on 16 gaps under 4 eV, HSE06 with the coupling was 0.2 eV narrower than measured on average, and it can be 1 eV narrower in an ionic crystal.", "Coordinates of k are in the reciprocal axes of the conventional cell."], "structure": {"cell": {"a": 4.211, "c": 28.911}, "sites": [["Mg", "4e", 0, 0, 0.4066], ["Cd", "2a", 0, 0, 0], ["Cd", "4e", 0, 0, 0.1875], ["Te", "2c", 0, 0.5, 0.25], ["S", "4f", 0, 0.5, 0.0495], ["S", "4f", 0, 0.5, 0.6375]], "relaxed_in": "r²SCAN+rVV10", "starting_structure": "a calculated one, made by putting other elements into a structure from the Materials Project or the Crystallography Open Database and relaxing it with the learned potential PET-OMat"}, "values": {"band_gap_eV": 1.77, "gap_type": "indirect", "valence_top_at": "zone-boundary point k = (0.5, 0, 0.5)", "conduction_bottom_at": "Γ", "least_direct_gap_eV": 1.91, "least_direct_gap_at": "Γ", "band_gap_with_spin_orbit_eV": 1.68, "gap_type_with_spin_orbit": "direct, or nearly so", "least_direct_gap_with_spin_orbit_eV": 1.68}, "ground_state": {"method": "r²SCAN+rVV10", "program": "dft", "energy_above_hull_meV_per_atom": 51, "band_gap_eV": 1.34, "band_gap_with_spin_orbit_eV": 1.25, "magnetic_order": "none"}, "run_times": {"this_property": ["HSE06 single point with band energies, 2 runs (10 atoms, bands at 1 k-point): 27 s (25 k-points) and 57 s (81 k-points) on 16 vCPUs (AMD EPYC).", "HSE06+SOC single point with band energies (10 atoms, 25 k-points, bands at 1 k-point): 1.8 min on 16 vCPUs (AMD EPYC).", "Together these used 52 vCPU-minutes."]}}